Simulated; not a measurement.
{"formula": "ZrP", "space_group": "P6_3/mmc", "property": "orbital make-up of the electronic states", "method": {"name": "r²SCAN, with Löwdin's projections of the states", "program": "our DFT code", "known_error": "In our tests on 61 crystals, our DFT code and VASP agreed within 0.05 eV on a centre and 1 point on a share nine times in ten, but another choice of orbitals often changes a share by 10 to 60% of itself, and typically moves a centre by 0.1 eV, or by 0.3 for an early metal's d and 0.7 for a metal's p."}, "notes": ["Our DFT code projects the states on free atoms' orbitals, made orthogonal by Löwdin's method, and our own script averages over energy, so counts and shares are approximate.", "A shell's centre is the mean energy of the middle 80% of its filled states, over all its element's atoms, and its marks are the means around their 10% and 90% points. Its count includes its share of the bonds, so a formally empty shell has one too.", "Energies are from the Fermi level, and states are counted down to −17 eV. A shell may have gaps between its marks, so its centre is a mean and needn't be a level. Weight in a distant band can pull a mark far out, and the centre too.", "Densities of states are of both spins, and are converged to about 5%, except beside narrow peaks and in dips. Those at the Fermi level are averaged over about 0.1 eV, so beside a steep edge they take in its tail.", "The rest of the states lies in shells that aren't named, such as most elements' outer s, or in no orbital, as between the atoms. Most metals' empty p shells aren't projected on, so their neighbours' counts and shares take in part of that weight."], "caution": "The crystal's structure or ground state is in some doubt; see the notes after the results.", "values": {"filled_shells": {"Zr 4d": {"electrons_per_atom": 3.1, "centre_eV": -3.23, "lower_mark_eV": null, "upper_mark_eV": -0.6}, "P 3p": {"electrons_per_atom": 3.8, "centre_eV": -3.83, "lower_mark_eV": -5.4, "upper_mark_eV": -2.2}}, "states_at_the_fermi_level_per_eV_per_atom": 0.31, "mean_states_per_eV_per_atom_in_ranges_from_the_fermi_level": {"−1.5 to 0 eV": 0.32, "−0.3 to 0 eV": 0.27, "0 to 0.3 eV": 0.31, "0 to 1.5 eV": 0.53}, "shares_at_the_fermi_level_percent": {"Zr 4d": 86, "P 3p": 8, "the rest": 6}, "states_at_the_fermi_level_per_eV_per_atom_of_its_element": {"Zr 4d": 0.53, "P 3p": 0.051}}, "structure": {"cell": {"a": 3.71, "c": 12.558}, "sites": [["Zr", "4f", "1/3", "2/3", 0.616], ["P", "2a", 0, 0, 0], ["P", "2c", "1/3", "2/3", 0.25]], "relaxed_in": "r²SCAN", "starting_structure": "a calculated one from the Materials Project"}, "ground_state": {"method": "r²SCAN", "program": "our DFT code", "energy_above_hull_meV_per_atom": 0, "magnetic_order": "none"}, "notes_on_the_results": {"notes": ["Part of Zr 4d lies far down, among the s bands, which pull its lower mark down to −8.2 eV, so that isn't given as a value.", "Within 1.5 eV of the Fermi level the density of states, per eV and atom and averaged over about 0.1 eV, is highest (0.86) at +1.30 eV. Within 1.5 eV of the Fermi level it is lowest (0.21) at the lower end of that range.", "The remaining notes are on the crystal's structure and ground state.", "Learned potentials relaxed some other structures of this formula and put them higher, and DFT didn't calculate them, so one may still be lower."]}, "run_times": {"this_property": ["Our DFT code, r²SCAN single point with density of states (8 atoms, 363 k-points, 2,400-point k-mesh for the density of states): 13 s on 4 vCPUs (AMD EPYC)."]}}